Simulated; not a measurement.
{"series": "Films of Ta-terminated rock-salt TaN(111) between two crystals of Al-terminated CuAl2(110)", "what_changes": "the film's thickness", "about": "These values are gathered from the members' own records, and the series may have further members that aren't given here. A pair of members is compared in the methods that have both. The methods disagree on it if two put it in opposite orders, each by more than any stated margin, and it's otherwise too close to tell if one is within that margin. Signs are counted likewise. A percentage is null where the mean size is within the margin. Agreement between methods doesn't show that they're right.", "quantities": [{"quantity": "the specific resistance at 300 K, in fΩ m²", "methods_and_checks": ["Landauer transmission at zero bias between perfect leads, by plane-wave DFT, with every method on one structure. The value is 1/G − (1/G₁ + 1/G₂)/2, where G₁ and G₂ are the ballistic conductances of the two leads alone. This method missed its lab check. On sharp joins of 27 pairs of elemental metals, the main method differed from the resistances measured in cold, mostly sputtered multilayers by a factor of 1.8 on average, with 16 too high, and several off by over threefold. A magnet counted by a quarter of the sum of its two spins' resistances. Without the 4 pairs that mix most in those samples the mean factor was 1.6. Where two pairs' measurements differ by over 75%, it ordered them rightly 83% of the time. Through a layer of h-BN it was many orders of magnitude under the one measurement, whose transferred sheet may not have been in clean contact. We found no usable measurement for a conducting liner, a residue or a compound's join."], "members": [{"member": "3 atomic planes of Ta-terminated rock-salt TaN(111)", "note": "3:7:3 cells of CuAl2:TaN:CuAl2, with their closest rows of metal atoms 17° apart and strains of up to 2.1%. The given form has 9 atoms added to each lead's perfect face. That takes diffusion, so a real interface needn't reach it. The lower CuAl2 is Al-terminated as cut and when bare, but here its first layer is 6 Al + 2 Cu. The upper CuAl2 is Al-terminated as cut and when bare, but here its first layer is 6 Al + 2 Cu. In r²SCAN and PBEsol: a crystal's potential in the slab strays from its bulk's by over 0.15 eV somewhere, so the slab may be too short. Other forms, in r²SCAN: 2.71 (0.02 J/m² higher). These values are for the TaN's ideal Ta face. The lowest form that we found with N moved out from beneath such a face (1 N at the upper face, where each plane has 7 sites) is within 0.01 J/m² of the ideal one in r²SCAN.", "r²SCAN": 2.6, "PBEsol": 2.51, "LAK": 2.63}, {"member": "7 atomic planes of Ta-terminated rock-salt TaN(111)", "note": "3:7:3 cells of CuAl2:TaN:CuAl2, with their closest rows of metal atoms 17° apart and strains of up to 2.1%. In r²SCAN, PBEsol and LAK: a crystal's potential in the slab strays from its bulk's by over 0.15 eV somewhere, so the slab may be too short. Other forms, in r²SCAN: 4.58 (0.03 J/m² higher). These values are for the TaN's ideal Ta face. The lowest form that we found with N moved out from beneath such a face (3 N at the lower face and 2 N at the upper face, where each plane has 7 sites) is 0.27 J/m² lower in r²SCAN (4% of the two interfaces' summed works). Single points by PBEsol put it 0.06 higher. Its resistance in fΩ m² is 5.76 in r²SCAN, 5.02 in PBEsol and 6.25 in LAK. Some atoms of a conductor's face have also moved by over 1 Å in it.", "r²SCAN": 3.45, "PBEsol": 3.31, "LAK": 3.51}, {"member": "11 atomic planes of Ta-terminated rock-salt TaN(111)", "note": "3:7:3 cells of CuAl2:TaN:CuAl2, with their closest rows of metal atoms 17° apart and strains of up to 2.1%. The given form has 9 atoms added to each lead's perfect face. That takes diffusion, so a real interface needn't reach it. The lower CuAl2 is Al-terminated as cut and when bare, but here its first layer is 6 Al + 2 Cu. The upper CuAl2 is Al-terminated as cut and when bare, but here its first layer is 6 Al + 2 Cu. In r²SCAN, PBEsol and LAK: a crystal's potential in the slab strays from its bulk's by over 0.15 eV somewhere, so the slab may be too short. These values are for the TaN's ideal Ta face. The lowest form that we found with N moved out from beneath such a face (3 N at the lower face and 2 N at the upper face, where each plane has 7 sites) is 0.45 J/m² lower in r²SCAN (6% of the two interfaces' summed works). Its resistance in fΩ m² is 5.49 in r²SCAN, 4.89 in PBEsol and 5.95 in LAK. Some atoms of a conductor's face have also moved by over 1 Å in it.", "r²SCAN": 5.25, "PBEsol": 4.9, "LAK": 5.44}], "agreement": {"margin": 0.02, "all methods": {"on_each_member's_sign": {"agree": 3, "disagree": 0}, "on_each_pair's_order": {"agree": 3, "disagree": 0}}, "PBEsol against r²SCAN": {"on_each_member's_sign": {"agree": 3, "disagree": 0}, "on_each_pair's_order": {"agree": 3, "disagree": 0}, "mean_difference": -0.193, "mean_absolute_difference_as_percent_of_the_mean_size": 5.1, "mean_absolute_difference_in_changes_between_members_as_percent_of_their_mean_size": 9.8}, "LAK against r²SCAN": {"on_each_member's_sign": {"agree": 3, "disagree": 0}, "on_each_pair's_order": {"agree": 3, "disagree": 0}, "mean_difference": 0.0933, "mean_absolute_difference_as_percent_of_the_mean_size": 2.5, "mean_absolute_difference_in_changes_between_members_as_percent_of_their_mean_size": 6.0}}}, {"quantity": "the work of adhesion (the least, where several interfaces were parted), in J/m²", "methods_and_checks": ["Plane-wave DFT, at 0 K, with the other methods as single points. Works of adhesion missed our lab check, on 12 similar pairs, nearly all with Cu. Clean cells at 0 K differed from the measurements, most of which were made hot, by 99% of their size on average (10 too high)."], "members": [{"member": "3 atomic planes of Ta-terminated rock-salt TaN(111)", "note": "3:7:3 cells of CuAl2:TaN:CuAl2, with their closest rows of metal atoms 17° apart and strains of up to 2.1%. The given form has 9 atoms added to each lead's perfect face. That takes diffusion, so a real interface needn't reach it. The lower CuAl2 is Al-terminated as cut and when bare, but here its first layer is 6 Al + 2 Cu. The upper CuAl2 is Al-terminated as cut and when bare, but here its first layer is 6 Al + 2 Cu. These values are for the TaN's ideal Ta face. The lowest form that we found with N moved out from beneath such a face (1 N at the upper face, where each plane has 7 sites) is within 0.01 J/m² of the ideal one in r²SCAN.", "r²SCAN": 3.6, "PBEsol": 3.67, "RPBE": 3.01}, {"member": "7 atomic planes of Ta-terminated rock-salt TaN(111)", "note": "3:7:3 cells of CuAl2:TaN:CuAl2, with their closest rows of metal atoms 17° apart and strains of up to 2.1%. These values are for the TaN's ideal Ta face. The lowest form that we found with N moved out from beneath such a face (3 N at the lower face and 2 N at the upper face, where each plane has 7 sites) is 0.27 J/m² lower in r²SCAN (4% of the two interfaces' summed works). Single points by PBEsol put it 0.06 higher. Parting that form where it has such N takes 2.17 and 2.27 J/m² in r²SCAN, counted to bare TaN that keeps the moved N, and not to the ideal bare face, which mostly lies higher. Some atoms of a conductor's face have also moved by over 1 Å in it.", "r²SCAN": 3.54, "PBEsol": 3.66, "RPBE": 3.03}, {"member": "11 atomic planes of Ta-terminated rock-salt TaN(111)", "note": "3:7:3 cells of CuAl2:TaN:CuAl2, with their closest rows of metal atoms 17° apart and strains of up to 2.1%. The given form has 9 atoms added to each lead's perfect face. That takes diffusion, so a real interface needn't reach it. The lower CuAl2 is Al-terminated as cut and when bare, but here its first layer is 6 Al + 2 Cu. The upper CuAl2 is Al-terminated as cut and when bare, but here its first layer is 6 Al + 2 Cu. These values are for the TaN's ideal Ta face. The lowest form that we found with N moved out from beneath such a face (3 N at the lower face and 2 N at the upper face, where each plane has 7 sites) is 0.45 J/m² lower in r²SCAN (6% of the two interfaces' summed works). Parting that form where it has such N takes 2.41 and 2.62 J/m² in r²SCAN, counted to bare TaN that keeps the moved N, and not to the ideal bare face, which mostly lies higher. Some atoms of a conductor's face have also moved by over 1 Å in it.", "r²SCAN": 3.65, "PBEsol": 3.72, "RPBE": 3.04}], "agreement": {"margin": 0.05, "all methods": {"on_each_member's_sign": {"agree": 3, "disagree": 0}, "on_each_pair's_order": {"agree": 0, "disagree": 0, "too_close_to_tell": 3}}, "PBEsol against r²SCAN": {"on_each_member's_sign": {"agree": 3, "disagree": 0}, "on_each_pair's_order": {"agree": 1, "disagree": 0, "too_close_to_tell": 2}, "mean_difference": 0.0867, "mean_absolute_difference_as_percent_of_the_mean_size": 2.4, "mean_absolute_difference_in_changes_between_members_as_percent_of_their_mean_size": 45.5}, "RPBE against r²SCAN": {"on_each_member's_sign": {"agree": 3, "disagree": 0}, "on_each_pair's_order": {"agree": 0, "disagree": 0, "too_close_to_tell": 3}, "mean_difference": -0.57, "mean_absolute_difference_as_percent_of_the_mean_size": 15.8, "mean_absolute_difference_in_changes_between_members_as_percent_of_their_mean_size": 90.9}}}]}